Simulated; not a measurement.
{"fragment": "Ti(CH3NCH2)(N(CH3)2)Cl2", "formula": "TiC4H11N2Cl2", "face": "C49-TiSi₂(021)", "about": "Part of a network of reactions for the thermal atomic layer deposition of TiSi2 on itself. The slab was cut from the crystal at rev-vdW-DF2's lattice (a = 3.537, b = 13.585, c = 3.572 Å), and is 8.6 Å thick, with its lowest 56% of atoms held and Si outermost. In rev-vdW-DF2 it had the lowest surface energy, by only 0.1%, of 34 endings of 9 low-index faces that aren't polar, each in its smallest cell, at chemical potentials midway between those of the film's equilibria with its two neighbouring solids. In rev-vdW-DF2's tests of this slab with Cl, CO and an adatom, a finer k-mesh than the energies' moved an energy of adsorption by up to 0.010 eV (0.7%), a wider cell (where the site was the same) by 0.01 eV (0.8%), and more held layers by 0.04 eV (3.3%), where the percentages are of those energies' mean size. By rev-vdW-DF2's static energies this ending would take up more Si even at the film's Si-poor limit, so a lone fragment here binds to a face that would probably be partly covered. The solid TiSi2 of a cycle's reactions is the usual form, against which this one's static energy is -0.015 eV an atom in rev-vdW-DF2. The film is taken to be this form of the crystal, though it may grow in another, or be amorphous.", "method": "Plane-wave PAW DFT. rev-vdW-DF2 made the structures and vibrations, from starts that learned potentials proposed, and r²SCAN+rVV10, optB88-vdW and RPBE are single points on those structures. optB88-vdW is close kin to rev-vdW-DF2, so their agreement shows little, and RPBE has no dispersion, so it binds large fragments too weakly. A star marks what is adsorbed. Each fragment is alone in its cell on a clean face, where a film that grows is crowded and rough. Energies are electronic, with no zero-point energy unless they say so. The slab is Ti30Si60, with its lowest 50 atoms held, in a cell of 1.36 nm² by 25 Å, with a dipole correction. Its k-mesh is 2×2 shifted for structures and 3×3 for energies, which are extrapolated from a Gaussian smearing of 0.2 eV. Each energy had a search for lower electronic states. rev-vdW-DF2's also tested for a magnet, and the other methods have spin only where it found one. Free molecules and solids were relaxed in rev-vdW-DF2 too, in cells and meshes of their own, and each method has one cutoff for them and the slab. Atoms count as bonded within 1.22 times the sum of their covalent radii plus 0.1 Å, and hollows of different stacking aren't told apart. Wavenumbers are with the slab held still, so by the reduced mass the stretch of a bond to one of its atoms is too low, by up to about half where that atom is much the lighter.", "search": "The learned potential PET-MAD relaxed 112 starts, which were made by docking it at random sites. It then tried 96 changes to the lowest. Another learned potential relaxed 144 more starts. DFT relaxed 5 of the proposed structures.", "known_errors": ["Against 9 binding energies of H, O and small molecules on Ru, Rh and Ir, derived from measurements, the mean absolute error was 0.33 eV (29% of the mean size) in rev-vdW-DF2, 0.49 (43%) in r²SCAN+rVV10, 0.33 (29%) in optB88-vdW and 0.29 (25%) in RPBE. In rev-vdW-DF2, all of them were too strong. RPBE's error is mostly that of NH₃ and two alkanes, which it binds too weakly or not at all. In rev-vdW-DF2, 7 differences between them of over 0.2 eV (0.61 on average) were 25% off, and 100% had the right sign. So rev-vdW-DF2 missed our pass mark (0.2 eV and 25%, with differences under 50% off and 85% right in sign). Trends between faces are barely tested. No measured case had a halogen, a precursor or a large ligand, or was on Mo or a compound.", "In all 26 whole reactions that were checked against tabulated enthalpies (of metal halides, carbonyls and RuO₄), all four methods put the way from the gaseous precursor to the film too far uphill, by a mean 1.6 to 1.9 eV a molecule (47% to 57% of the mean size). Their spread doesn't show this error, and how it's shared among the steps is unknown.", "A random 75 early fragments were searched again, about three times as hard and from another seed. In rev-vdW-DF2 that found a state over 0.1 eV lower (3% of a mean formation energy) in 6 of them, by at most 0.8 eV. The larger ones among them had had about 50 to 65 starts on PET-MAD, where later ones have 112."], "first_starts_that_became_something_else_on_PET-MAD": {"Ti(CH3NCH2)(N(CH3)2)Cl* + Cl*": 36, "Ti(N(CH3)2)Cl2* + CH3NCH2*": 3}, "formation_energy_eV": {"reaction": "Ti(solid) + 4 CH4(g) + 2 NH3(g) + 2 HCl(g) → Ti(CH3NCH2)(N(CH3)2)Cl2* + 6.5 H2(g)", "rev-vdW-DF2": -1.48, "r²SCAN+rVV10": -1.36, "optB88-vdW": -1.73, "RPBE": 1.77, "range": "3.50 eV, 221% of their mean size (0.37 eV without RPBE)", "signs": "differ, but only by RPBE's"}, "in_rev-vdW-DF2": {"bonded": "Ti to 1 Si and 2 Ti; C to 1 Si; N to 1 Ti; N to 1 Si; Cl to 1 Si and 1 Ti", "bonds_to_the_slab_Å": {"Ti1–Si(s)": [2.55], "Ti1–Ti(s)": [3.08, 3.31], "C2–Si(s)": [1.91], "N5–Ti(s)": [2.35], "N14–Si(s)": [1.9], "Cl19–Si(s)": [2.51], "Cl19–Ti(s)": [2.61]}, "own_bonds_Å": {"Ti1–C2": 2.59, "Ti1–N5": 1.95, "C2–N5": 1.47, "N5–C6": 1.47, "Ti1–N14": 2.1, "C10–N14": 1.48, "N14–C15": 1.48, "Ti1–Cl19": 2.4, "Ti1–Cl20": 2.28}, "bader_charge_e": -1.34, "bader_charges_e": {"Ti1": 1.69, "C2": -0.36, "N5": -1.14, "C6": 0.3, "C10": 0.29, "N14": -1.35, "C15": 0.29, "Cl19": -0.67, "Cl20": -0.6}, "work_function_eV": {"clean": 4.95, "with_it": 4.43}, "d_band_centre_of_the_bonded_atoms_when_clean_eV": 1.01, "largest_move_of_a_slab_atom_Å": 0.43, "poses_and_their_eV_above_it_on_the_structures_mesh": [["Ti to 1 Si and 2 Ti; C to 1 Si; N to 1 Ti; N to 1 Si; Cl to 1 Si and 1 Ti", 0.0], ["Ti to 2 Si and 1 Ti; C to 1 Si and 1 Ti; H to 1 Ti; N to 1 Si; Cl to 1 Si and 2 Ti", 0.06], ["Ti to 2 Si and 1 Ti; C to 1 Si; N to 1 Ti; N to 1 Si", 0.2], ["Ti to 1 Si and 2 Ti; C to 1 Ti; N to 1 Si (×2); Cl to 1 Si and 1 Ti", 0.3], ["Ti to 2 Si and 1 Ti; C to 1 Si; N to 1 Ti; N to 1 Si; Cl to 1 Ti", 0.34]], "structure_Å": "Ti1 0.00 0.00 1.76; C2 -2.47 -0.66 1.35; H3 -3.24 -0.72 2.14; H4 -1.75 -1.49 1.58; N5 -1.79 0.65 1.33; C6 -2.46 1.60 2.24; H7 -1.84 2.50 2.38; H8 -2.63 1.13 3.22; H9 -3.43 1.92 1.81; C10 1.17 2.70 2.61; H11 2.01 3.41 2.53; H12 0.31 3.15 2.09; H13 0.92 2.55 3.67; N14 1.53 1.42 1.99; C15 2.73 0.87 2.65; H16 2.56 0.82 3.73; H17 3.61 1.52 2.44; H18 2.96 -0.14 2.28; Cl19 0.82 -2.21 1.33; Cl20 -0.21 -0.24 4.02; Ti(s) 1.48 -1.16 -0.97; Ti(s) -1.13 1.18 -0.85; Si(s) 1.40 1.33 0.09; Si(s) -3.11 -1.06 -0.41; Si(s) -0.34 -3.33 -0.60"}, "run_times": ["a search for a fragment's poses with the learned potential PET-MAD (110 atoms): 1,196 s on 16 vCPUs (Intel Xeon).", "relaxations with a learned potential, and not DFT (110 atoms): 38 s on one shared H100.", "rev-vdW-DF2 relaxation of a slab, 6 runs (90 to 110 atoms): 52 to 459 s each on 16 vCPUs (AMD EPYC, Intel Xeon).", "rev-vdW-DF2 single point on a slab, with a search for lower electronic states, 4 runs (90 to 110 atoms): 31 to 602 s each on 16 vCPUs (AMD EPYC, Intel Xeon).", "r²SCAN+rVV10 single point on a slab, with a search for lower electronic states, 2 runs (90 to 110 atoms): 119 to 219 s each on 16 vCPUs (AMD EPYC, Intel Xeon).", "optB88-vdW single point on a slab, with a search for lower electronic states, 2 runs (90 to 110 atoms): 33 to 57 s each on 16 vCPUs (AMD EPYC).", "RPBE single point on a slab, with a search for lower electronic states, 2 runs (90 to 110 atoms): 44 to 52 s each on 16 vCPUs (AMD EPYC, Intel Xeon).", "rev-vdW-DF2 force constants of an adsorbate by finite differences in the DFT code, 4 runs (110 atoms): 521 to 1,633 s each on 16 vCPUs (AMD EPYC, Intel Xeon)."]}